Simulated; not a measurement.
{"formula": "RbLiCe2S4", "space_group": "Cmcm", "property": "a calculation that gave no result", "of": {"calculation": "a calculation of field gradients", "settings": {"element": "Li", "spin_orbit": false}}, "method": {"name": "a calculation of field gradients, for the crystal as relaxed in r²SCAN+rVV10", "program": "dft"}, "notes": ["The remaining notes are on the crystal's structure and ground state.", "r²SCAN leaves the 4f electron of trivalent Ce at the Fermi level, which can make an insulator a metal. A partly filled 4f shell has several states in r²SCAN, and a calculation can end in one that is up to 0.1 eV per atom above the lowest.", "Beside the open 4f shell of trivalent Ce, Eu or Yb, the gap in r²SCAN+rVV10 usually opens at the 4f levels, and was 4 to 8 times too narrow in our tests on five oxides.", "r²SCAN+rVV10 can choose the wrong magnetic order, or give one to a crystal that really has none."], "caution": "The crystal's structure or ground state is in some doubt; see the notes after the results.", "structure": {"cell": {"a": 4.199, "b": 13.987, "c": 14.279}, "sites": [["Rb", "4c", 0, 0.1064, 0.25], ["Li", "4c", 0, 0.8331, 0.25], ["Ce", "8f", 0, 0.3665, 0.0598], ["S", "4a", 0, 0, 0], ["S", "4c", 0, 0.4205, 0.25], ["S", "8f", 0, 0.2599, 0.6092]], "relaxed_in": "r²SCAN+rVV10", "starting_structure": "a calculated one from the Alexandria database"}, "ground_state": {"method": "r²SCAN+rVV10", "program": "dft", "energy_above_hull_meV_per_atom": 0, "magnetic_order": "antiferromagnetic", "kind_of_order_is_decided_in_this_method": false}, "notes_on_the_results": {"notes": ["The electrons settled in another state when they were calculated again.", "The remaining notes are on the crystal's structure and ground state.", "The magnetic order is undecided, since the states that were compared may fill their orbitals differently."]}, "run_times": {"this_calculation": ["r²SCAN+rVV10 single point with electric field gradients, 3 runs (32 atoms, 24 k-points, spin-polarised): 96 s to 2.5 min each on 16 vCPUs (Intel Xeon), summing to 6.5 min."]}}